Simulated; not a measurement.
{"formula": "LaYPdSe3", "space_group": "P2_1/m", "property": "electric field gradients and quadrupole couplings", "method": {"name": "r²SCAN", "program": "dft", "known_error": "In our tests on 74 crystals, 83 quadrupole couplings of various elements lay typically 10% from the measured ones, and within 25% four times in five, though small ones can be far off."}, "notes": ["The gradients are for atoms at rest. Vzz is the tensor's principal value of largest size. A coupling is the size of eQVzz/h, for the isotope's tabulated quadrupole moment Q (Stone, IAEA, INDC(NDS)-0833, 2021). A site's number counts its element's sites in the structure's order."], "caution": "Some of these results are doubtful; see the notes after them.", "structure": {"cell": {"a": 8.107, "b": 4.063, "c": 9.229, "beta": 103.53}, "sites": [["La", "2e", 0.1932, 0.25, 0.2681], ["Y", "2e", 0.6827, 0.25, 0.1774], ["Pd", "2e", 0.0927, 0.25, 0.5966], ["Se", "2e", 0.0848, 0.25, 0.8708], ["Se", "2e", 0.5783, 0.25, 0.8491], ["Se", "2e", 0.7339, 0.25, 0.4862]], "relaxed_in": "r²SCAN", "starting_structure": "a calculated one from the Alexandria database"}, "values": {"sites": {"La": {"Vzz_1e21_V_per_m2": 6.31, "asymmetry": 0.94, "Vzz_axis": "at 63° to its shortest bond (to Se)", "isotope": "139La", "quadrupole_coupling_size_MHz": 31.4, "highest_NQR_line_MHz": 6.09}, "Y": {"Vzz_1e21_V_per_m2": -1.97, "asymmetry": 0.65}, "Pd": {"Vzz_1e21_V_per_m2": null}, "Se1": {"Vzz_1e21_V_per_m2": 9.85, "asymmetry": 0.17}, "Se2": {"Vzz_1e21_V_per_m2": -4.14, "asymmetry": 0.05}, "Se3": {"Vzz_1e21_V_per_m2": 12.8, "asymmetry": 0.69}}}, "ground_state": {"method": "r²SCAN", "program": "dft", "energy_above_hull_meV_per_atom": 29, "magnetic_order": "none"}, "notes_on_the_results": {"notes": ["In 10²¹ V/m², Vzz comes out as +2.22 (asymmetry 0.23) at Pd. That isn't given as a value, since it's what is left of large parts that cancel, on which our codes have disagreed.", "Where the asymmetry is near 1, Vzz's sign and axis say little.", "The remaining notes are on the crystal's structure and ground state.", "In r²SCAN, a gap as narrow as this crystal's is often half the real one, or less."]}, "run_times": {"this_property": ["r²SCAN single point with electric field gradients (12 atoms, 144 k-points): 43 s on 4 vCPUs (Intel Xeon)."]}}